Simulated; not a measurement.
{"material": "amorphous Ti₀.₈Si₀.₂O₁.₇₁N₀.₁₉ on 4H-SiC", "family": "amorphous insulators on GaN and silicon carbide", "design": {"channel": "4H-SiC", "host": "Ti", "guest": "Si", "share": 0.2, "nitrogen": 0.1}, "what": "one periodic stack of amorphous Ti₀.₈Si₀.₂O₁.₇₁N₀.₁₉ and 4H-SiC(0001), with two interfaces", "formula": "Ti28C120H24N8O70Si127", "method": "Quenched from the melt with the learned potential PET-MAD, and partly relaxed in r²SCAN with the channel's inner planes held. The barriers use this stack's line-up, HSE06 edges for the channel, and dielectric-dependent PBE0 edges for the vibrating glass. The channel is two mirrored halves, whose backs are capped with hydrogen and face each other across a gap.", "check_against_measurements": {"summary": "Barriers for holes were compared with 18 photoemission values from three groups, mostly of simple oxides on GaN. A change of insulator within one group's values was 0.63 eV off, against 1.03 eV for predicting no change, but among the metal oxides alone it was hardly better than predicting no change. Barriers for electrons failed the same check (1.6 eV off, no better than no change), and oxynitrides, the interface's own dipole and the other properties are unchecked.", "properties": {"barrier for holes": {"bar": "missed, with an error in a change of 0.63 eV, where 0.5 was allowed and predicting no change gives 1.03", "least_change_taken_as_resolved": "0.65 eV"}}, "failed": {"barrier for electrons": "an error in a change of 1.63 eV, against a bar of 0.50 and 1.60 for predicting no change"}}, "known_limit": "Against 12 measured cases on GaN and SiC, ten of this method's conduction edges were within about 0.8 eV, as often high as low. MgO's was about 3 eV too low, and that of an oxide of Al and Ti 1.5 eV too high. So a change in the barrier for electrons between insulators was no better than predicting none.", "caveats": ["By our own rule, a cell is partly crystallised if its cations' strongest Bragg peak is over half a perfect crystal's. Glassy ones have 0.15 to 0.4 of it, and some lie between.", "The hybrid's gaps of these glasses can miss those of real films by about 2 eV either way. Silica's is 9.9 eV against a measured 8.9 (Afanas'ev and Stesmans, 2000), and MgO's barriers on GaN are 2.3 eV for holes and 0.1 for electrons, against a measured 1.2 and 2.8 (Supardan and colleagues, 2019)."], "quench_ps": 13.8, "partly_crystallised": false, "strongest_bragg_peak_of_the_cations": 0.203, "barriers_ev": {"electrons": -0.163, "holes": 1.687}, "r2scan_gap_at_one_k_point_ev": 1.902, "largest_force_left_ev_angstrom": 0.115, "structure_from_learned_potential": {"lattice_angstrom": [[9.228, 5.328, 0.0], [-9.228, 5.328, 0.0], [0.0, 0.0, 44.824]], "sites_fractional": [["Si", 0.0052, 0.5058, 0.6142], ["Si", 0.1626, 0.8334, 0.611], ["Si", 0.9957, 0.0045, 0.6116], ["Si", 0.1662, 0.3333, 0.6099], ["Si", 0.3352, 0.6724, 0.6089], ["Si", 0.3313, 0.1644, 0.612], ["Si", 0.4941, 0.4999, 0.6112], ["Si", 0.663, 0.836, 0.6105], ["Si", 0.5004, 0.0026, 0.6107], ["Si", 0.6648, 0.3368, 0.611], ["Si", 0.8295, 0.6693, 0.6109], ["Si", 0.8296, 0.1738, 0.6123], ["C", 0.1654, 0.6689, 0.597], ["C", 0.3314, 0.9993, 0.5977], ["C", 0.1659, 0.1663, 0.5972], ["C", 0.3307, 0.5019, 0.5965], ["C", 0.5006, 0.8382, 0.5955], ["C", 0.497, 0.3339, 0.5973], ["C", 0.6625, 0.6675, 0.5974], ["C", 0.8301, 0.0049, 0.5978], ["C", 0.6645, 0.1704, 0.5969], ["C", 0.8354, 0.5035, 0.5986], ["C", 0.9969, 0.8369, 0.5977], ["C", 0.9995, 0.3368, 0.5984], ["Si", 0.1659, 0.6666, 0.5552], ["Si", 0.333, 0.9997, 0.5554], ["Si", 0.1666, 0.1663, 0.5552], ["Si", 0.3329, 0.5001, 0.5548], ["Si", 0.5003, 0.8345, 0.5544], ["Si", 0.4993, 0.3331, 0.5553], ["Si", 0.6657, 0.6666, 0.5552], ["Si", 0.8327, 0.0012, 0.5555], ["Si", 0.6663, 0.1672, 0.5551], ["Si", 0.8342, 0.5006, 0.5558], ["Si", 0.9994, 0.8341, 0.5553], ["Si", 0.9997, 0.3343, 0.5557], ["C", 0.1667, 0.5, 0.5413], ["C", 0.3333, 0.8333, 0.5413], ["C", 0.1667, 1.0, 0.5413], ["C", 0.3333, 0.3333, 0.5413], ["C", 0.5, 0.6667, 0.5413], ["C", 0.5, 0.1667, 0.5413], ["C", 0.6667, 0.5, 0.5413], ["C", 0.8333, 0.8333, 0.5413], ["C", 0.6667, 1.0, 0.5413], ["C", 0.8333, 0.3333, 0.5413], ["C", 0.0, 0.6667, 0.5413], ["C", 0.0, 0.1667, 0.5413], ["Si", 0.1667, 0.5, 0.499], ["Si", 0.3333, 0.8333, 0.499], ["Si", 0.1667, 1.0, 0.499], ["Si", 0.3333, 0.3333, 0.499], ["Si", 0.5, 0.6667, 0.499], ["Si", 0.5, 0.1667, 0.499], ["Si", 0.6667, 0.5, 0.499], ["Si", 0.8333, 0.8333, 0.499], ["Si", 0.6667, 1.0, 0.499], ["Si", 0.8333, 0.3333, 0.499], ["Si", 0.0, 0.6667, 0.499], ["Si", 0.0, 0.1667, 0.499], ["C", 0.1667, 0.6667, 0.485], ["C", 0.3333, 0.0, 0.485], ["C", 0.1667, 0.1667, 0.485], ["C", 0.3333, 0.5, 0.485], ["C", 0.5, 0.8333, 0.485], ["C", 0.5, 0.3333, 0.485], ["C", 0.6667, 0.6667, 0.485], ["C", 0.8333, 0.0, 0.485], ["C", 0.6667, 0.1667, 0.485], ["C", 0.8333, 0.5, 0.485], ["C", 0.0, 0.8333, 0.485], ["C", 0.0, 0.3333, 0.485], ["Si", 0.1667, 0.6667, 0.4428], ["Si", 0.3333, 0.0, 0.4428], ["Si", 0.1667, 0.1667, 0.4428], ["Si", 0.3333, 0.5, 0.4428], ["Si", 0.5, 0.8333, 0.4428], ["Si", 0.5, 0.3333, 0.4428], ["Si", 0.6667, 0.6667, 0.4428], ["Si", 0.8333, 0.0, 0.4428], ["Si", 0.6667, 0.1667, 0.4428], ["Si", 0.8333, 0.5, 0.4428], ["Si", 0.0, 0.8333, 0.4428], ["Si", 0.0, 0.3333, 0.4428], ["C", 1.0, 0.5, 0.4289], ["C", 0.1667, 0.8333, 0.4289], ["C", 0.0, 0.0, 0.4289], ["C", 0.1667, 0.3333, 0.4289], ["C", 0.3333, 0.6667, 0.4289], ["C", 0.3333, 0.1667, 0.4289], ["C", 0.5, 0.5, 0.4289], ["C", 0.6667, 0.8333, 0.4289], ["C", 0.5, 1.0, 0.4289], ["C", 0.6667, 0.3333, 0.4289], ["C", 0.8333, 0.6667, 0.4289], ["C", 0.8333, 0.1667, 0.4289], ["Si", 1.0, 0.5, 0.3867], ["Si", 0.1667, 0.8333, 0.3867], ["Si", 0.0, 0.0, 0.3867], ["Si", 0.1667, 0.3333, 0.3867], ["Si", 0.3333, 0.6667, 0.3867], ["Si", 0.3333, 0.1667, 0.3867], ["Si", 0.5, 0.5, 0.3867], ["Si", 0.6667, 0.8333, 0.3867], ["Si", 0.5, 1.0, 0.3867], ["Si", 0.6667, 0.3333, 0.3867], ["Si", 0.8333, 0.6667, 0.3867], ["Si", 0.8333, 0.1667, 0.3867], ["C", 0.1667, 0.6667, 0.3726], ["C", 0.3333, 0.0, 0.3726], ["C", 0.1667, 0.1667, 0.3726], ["C", 0.3333, 0.5, 0.3726], ["C", 0.5, 0.8333, 0.3726], ["C", 0.5, 0.3333, 0.3726], ["C", 0.6667, 0.6667, 0.3726], ["C", 0.8333, 0.0, 0.3726], ["C", 0.6667, 0.1667, 0.3726], ["C", 0.8333, 0.5, 0.3726], ["C", 0.0, 0.8333, 0.3726], ["C", 0.0, 0.3333, 0.3726], ["H", 0.1667, 0.6667, 0.3487], ["H", 0.3333, 0.0, 0.3487], ["H", 0.1667, 0.1667, 0.3487], ["H", 0.3333, 0.5, 0.3487], ["H", 0.5, 0.8333, 0.3487], ["H", 0.5, 0.3333, 0.3487], ["H", 0.6667, 0.6667, 0.3487], ["H", 0.8333, 0.0, 0.3487], ["H", 0.6667, 0.1667, 0.3487], ["H", 0.8333, 0.5, 0.3487], ["H", 0.0, 0.8333, 0.3487], ["H", 0.0, 0.3333, 0.3487], ["Si", 0.0016, 0.5018, 0.0004], ["Si", 0.1693, 0.8358, 0.0003], ["Si", 0.0048, 0.0035, 0.0014], ["Si", 0.1703, 0.3384, 0.9993], ["Si", 0.3336, 0.6731, 0.9994], ["Si", 0.3411, 0.1693, 0.9991], ["Si", 0.4974, 0.5026, 0.9985], ["Si", 0.6681, 0.8369, 0.0008], ["Si", 0.5019, 0.0019, 0.0023], ["Si", 0.6674, 0.3374, 0.0001], ["Si", 0.8393, 0.6745, 0.9989], ["Si", 0.8377, 0.1653, 0.9996], ["C", 0.1664, 0.6682, 0.0143], ["C", 0.3352, 0.0017, 0.0148], ["C", 0.1726, 0.1715, 0.0132], ["C", 0.3336, 0.5051, 0.0135], ["C", 0.5015, 0.8352, 0.0149], ["C", 0.5022, 0.3379, 0.0138], ["C", 0.6681, 0.6683, 0.0125], ["C", 0.8366, 0.0012, 0.0149], ["C", 0.6709, 0.1704, 0.0132], ["C", 0.8343, 0.5039, 0.0136], ["C", 0.0034, 0.8367, 0.0148], ["C", 0.0015, 0.3341, 0.0135], ["Si", 0.1666, 0.6669, 0.0562], ["Si", 0.3333, 0.0003, 0.0565], ["Si", 0.1681, 0.1678, 0.0558], ["Si", 0.3332, 0.5009, 0.0557], ["Si", 0.4999, 0.8331, 0.0566], ["Si", 0.5003, 0.3343, 0.0559], ["Si", 0.6668, 0.6665, 0.0555], ["Si", 0.8339, 0.0001, 0.0565], ["Si", 0.6677, 0.1676, 0.056], ["Si", 0.8333, 0.5009, 0.0559], ["Si", 0.0003, 0.8335, 0.0564], ["Si", 0.0003, 0.3334, 0.0559], ["C", 0.1667, 0.5, 0.0701], ["C", 0.3333, 0.8333, 0.0701], ["C", 0.1667, 1.0, 0.0701], ["C", 0.3333, 0.3333, 0.0701], ["C", 0.5, 0.6667, 0.0701], ["C", 0.5, 0.1667, 0.0701], ["C", 0.6667, 0.5, 0.0701], ["C", 0.8333, 0.8333, 0.0701], ["C", 0.6667, 1.0, 0.0701], ["C", 0.8333, 0.3333, 0.0701], ["C", 0.0, 0.6667, 0.0701], ["C", 0.0, 0.1667, 0.0701], ["Si", 0.1667, 0.5, 0.1123], ["Si", 0.3333, 0.8333, 0.1123], ["Si", 0.1667, 1.0, 0.1123], ["Si", 0.3333, 0.3333, 0.1123], ["Si", 0.5, 0.6667, 0.1123], ["Si", 0.5, 0.1667, 0.1123], ["Si", 0.6667, 0.5, 0.1123], ["Si", 0.8333, 0.8333, 0.1123], ["Si", 0.6667, 1.0, 0.1123], ["Si", 0.8333, 0.3333, 0.1123], ["Si", 0.0, 0.6667, 0.1123], ["Si", 0.0, 0.1667, 0.1123], ["C", 0.1667, 0.6667, 0.1264], ["C", 0.3333, 0.0, 0.1264], ["C", 0.1667, 0.1667, 0.1264], ["C", 0.3333, 0.5, 0.1264], ["C", 0.5, 0.8333, 0.1264], ["C", 0.5, 0.3333, 0.1264], ["C", 0.6667, 0.6667, 0.1264], ["C", 0.8333, 0.0, 0.1264], ["C", 0.6667, 0.1667, 0.1264], ["C", 0.8333, 0.5, 0.1264], ["C", 0.0, 0.8333, 0.1264], ["C", 0.0, 0.3333, 0.1264], ["Si", 0.1667, 0.6667, 0.1685], ["Si", 0.3333, 0.0, 0.1685], ["Si", 0.1667, 0.1667, 0.1685], ["Si", 0.3333, 0.5, 0.1685], ["Si", 0.5, 0.8333, 0.1685], ["Si", 0.5, 0.3333, 0.1685], ["Si", 0.6667, 0.6667, 0.1685], ["Si", 0.8333, 0.0, 0.1685], ["Si", 0.6667, 0.1667, 0.1685], ["Si", 0.8333, 0.5, 0.1685], ["Si", 0.0, 0.8333, 0.1685], ["Si", 0.0, 0.3333, 0.1685], ["C", 1.0, 0.5, 0.1824], ["C", 0.1667, 0.8333, 0.1824], ["C", 0.0, 0.0, 0.1824], ["C", 0.1667, 0.3333, 0.1824], ["C", 0.3333, 0.6667, 0.1824], ["C", 0.3333, 0.1667, 0.1824], ["C", 0.5, 0.5, 0.1824], ["C", 0.6667, 0.8333, 0.1824], ["C", 0.5, 1.0, 0.1824], ["C", 0.6667, 0.3333, 0.1824], ["C", 0.8333, 0.6667, 0.1824], ["C", 0.8333, 0.1667, 0.1824], ["Si", 1.0, 0.5, 0.2247], ["Si", 0.1667, 0.8333, 0.2247], ["Si", 0.0, 0.0, 0.2247], ["Si", 0.1667, 0.3333, 0.2247], ["Si", 0.3333, 0.6667, 0.2247], ["Si", 0.3333, 0.1667, 0.2247], ["Si", 0.5, 0.5, 0.2247], ["Si", 0.6667, 0.8333, 0.2247], ["Si", 0.5, 1.0, 0.2247], ["Si", 0.6667, 0.3333, 0.2247], ["Si", 0.8333, 0.6667, 0.2247], ["Si", 0.8333, 0.1667, 0.2247], ["C", 0.1667, 0.6667, 0.2388], ["C", 0.3333, 0.0, 0.2388], ["C", 0.1667, 0.1667, 0.2388], ["C", 0.3333, 0.5, 0.2388], ["C", 0.5, 0.8333, 0.2388], ["C", 0.5, 0.3333, 0.2388], ["C", 0.6667, 0.6667, 0.2388], ["C", 0.8333, 0.0, 0.2388], ["C", 0.6667, 0.1667, 0.2388], ["C", 0.8333, 0.5, 0.2388], ["C", 0.0, 0.8333, 0.2388], ["C", 0.0, 0.3333, 0.2388], ["H", 0.1667, 0.6667, 0.2626], ["H", 0.3333, 0.0, 0.2626], ["H", 0.1667, 0.1667, 0.2626], ["H", 0.3333, 0.5, 0.2626], ["H", 0.5, 0.8333, 0.2626], ["H", 0.5, 0.3333, 0.2626], ["H", 0.6667, 0.6667, 0.2626], ["H", 0.8333, 0.0, 0.2626], ["H", 0.6667, 0.1667, 0.2626], ["H", 0.8333, 0.5, 0.2626], ["H", 0.0, 0.8333, 0.2626], ["H", 0.0, 0.3333, 0.2626], ["O", 0.1338, 0.5451, 0.7981], ["O", 0.4046, 0.3355, 0.8556], ["Ti", 0.6366, 0.3086, 0.7734], ["Ti", 0.9524, 0.5681, 0.7327], ["O", 0.6162, 0.9954, 0.6982], ["Ti", 0.7862, 0.2796, 0.8945], ["O", 0.1689, 0.3386, 0.9626], ["O", 0.8225, 0.2072, 0.8598], ["O", 0.821, 0.3233, 0.6974], ["O", 0.2668, 0.1011, 0.7714], ["N", 0.9722, 0.6798, 0.6973], ["Ti", 0.312, 0.1274, 0.69], ["O", 0.4521, 0.6376, 0.8421], ["O", 0.8226, 0.1979, 0.6484], ["O", 0.6264, 0.7348, 0.7495], ["O", 0.6729, 0.3476, 0.9627], ["N", 0.4711, 0.4818, 0.6492], ["O", 0.5248, 0.132, 0.7561], ["O", 0.3673, 0.0122, 0.9166], ["Ti", 0.8326, 0.6572, 0.8389], ["O", 0.3025, 0.9896, 0.7185], ["O", 0.0123, 0.995, 0.9644], ["O", 0.8467, 0.9845, 0.9149], ["O", 0.9958, 0.6844, 0.8178], ["O", 0.8464, 0.4713, 0.9078], ["Si", 0.312, 0.4099, 0.6694], ["O", 0.9696, 0.2469, 0.8018], ["Ti", 0.543, 0.2932, 0.8485], ["Ti", 0.4612, 0.7405, 0.8837], ["Ti", 0.6485, 0.8156, 0.8309], ["O", 0.8434, 0.8914, 0.6965], ["O", 0.6496, 0.8532, 0.8698], ["O", 0.8173, 0.6739, 0.6473], ["Si", 0.1137, 0.6871, 0.7951], ["Ti", 0.2813, 0.6302, 0.7196], ["O", 0.2522, 0.3718, 0.7927], ["O", 0.8251, 0.0008, 0.8221], ["O", 0.1222, 0.0536, 0.6967], ["Ti", 0.357, 0.2896, 0.7805], ["Ti", 0.4054, 0.9166, 0.8303], ["O", 0.3679, 0.1741, 0.9635], ["O", 0.3389, 0.5296, 0.7438], ["O", 0.0068, 0.0579, 0.8687], ["Ti", 0.0247, 0.2021, 0.9336], ["O", 0.3584, 0.6937, 0.6447], ["Ti", 0.8425, 0.5072, 0.946], ["Si", 0.9277, 0.9211, 0.8912], ["O", 0.5136, 0.3159, 0.8033], ["N", 0.87, 0.6927, 0.9601], ["Ti", 0.3537, 0.4043, 0.9295], ["O", 0.4751, 0.4995, 0.9627], ["Ti", 0.6917, 0.9828, 0.9357], ["Ti", 0.3466, 0.8654, 0.9424], ["Ti", 0.5141, 0.5607, 0.7332], ["O", 0.5005, 0.4, 0.753], ["Ti", 0.0027, 0.3654, 0.6827], ["Ti", 0.5585, 0.399, 0.6764], ["Ti", 0.4926, 0.1883, 0.9308], ["O", 0.2504, 0.7425, 0.6909], ["Ti", 0.9642, 0.1776, 0.8469], ["N", 0.0295, 0.5221, 0.6528], ["Si", 0.9778, 0.0409, 0.6831], ["O", 0.7303, 0.0279, 0.7584], ["O", 0.5689, 0.9265, 0.8117], ["O", 0.8541, 0.7723, 0.8718], ["O", 0.5137, 0.0029, 0.6475], ["O", 0.3527, 0.8071, 0.864], ["O", 0.6679, 0.8534, 0.9647], ["O", 0.9895, 0.4959, 0.9638], ["O", 0.2684, 0.842, 0.7985], ["O", 0.4852, 0.7122, 0.7024], ["O", 0.6726, 0.1461, 0.923], ["Si", 0.1011, 0.6888, 0.6716], ["O", 0.4691, 0.3348, 0.9171], ["O", 0.4055, 0.8253, 0.7451], ["O", 0.0668, 0.4933, 0.7208], ["O", 0.6486, 0.8375, 0.6471], ["O", 0.0801, 0.7005, 0.7598], ["O", 0.4996, 0.0018, 0.9653], ["O", 0.6019, 0.2513, 0.8833], ["O", 0.8457, 0.1434, 0.9634], ["O", 0.2341, 0.4837, 0.6881], ["O", 0.5308, 0.2157, 0.693], ["O", 0.3264, 0.146, 0.6482], ["O", 0.1455, 0.8199, 0.6474], ["O", 0.7204, 0.469, 0.8441], ["Ti", 0.8246, 0.7161, 0.6862], ["Ti", 0.5008, 0.8308, 0.6686], ["N", 0.138, 0.3692, 0.8456], ["O", 0.1713, 0.3245, 0.6466], ["O", 0.9783, 0.1871, 0.6921], ["O", 0.0309, 0.8924, 0.9138], ["N", 0.1708, 0.8483, 0.9615], ["Ti", 0.3335, 0.4576, 0.86], ["Si", 0.1262, 0.3942, 0.8084], ["Si", 0.0222, 0.8564, 0.949], ["O", 0.4467, 0.0921, 0.8367], ["O", 0.6571, 0.5615, 0.702], ["O", 0.9604, 0.2906, 0.9114], ["O", 0.7242, 0.7076, 0.8164], ["N", 0.3705, 0.3303, 0.6949], ["N", 0.3737, 0.5425, 0.8985], ["Ti", 0.5917, 0.8814, 0.7347], ["O", 0.657, 0.3359, 0.6475], ["O", 0.7887, 0.46, 0.7532], ["O", 0.7229, 0.2451, 0.7985], ["Ti", 0.3409, 0.983, 0.7555], ["Ti", 0.6697, 0.1758, 0.678], ["Ti", 0.7639, 0.0977, 0.7955], ["O", 0.1844, 0.2411, 0.9139], ["O", 0.3295, 0.7017, 0.9639], ["O", 0.983, 0.0112, 0.6475], ["O", 0.5055, 0.853, 0.9184]]}, "structure_after_r2scan": {"lattice_angstrom": [[9.228, 5.328, 0.0], [-9.228, 5.328, 0.0], [0.0, 0.0, 44.824]], "sites_fractional": [["Si", 0.0049, 0.5022, 0.614], ["Si", 0.1618, 0.8297, 0.6113], ["Si", 0.996, 0.0014, 0.6115], ["Si", 0.1656, 0.3304, 0.6099], ["Si", 0.335, 0.6701, 0.6091], ["Si", 0.3315, 0.1617, 0.6119], ["Si", 0.4939, 0.4967, 0.6111], ["Si", 0.6637, 0.8331, 0.6103], ["Si", 0.5006, 0.9998, 0.6109], ["Si", 0.6652, 0.3338, 0.6108], ["Si", 0.8295, 0.6665, 0.6108], ["Si", 0.8302, 0.1707, 0.6123], ["C", 0.1655, 0.6667, 0.5971], ["C", 0.3309, 0.9962, 0.598], ["C", 0.1659, 0.164, 0.5973], ["C", 0.3303, 0.4996, 0.5967], ["C", 0.5009, 0.8356, 0.5957], ["C", 0.4974, 0.3313, 0.5973], ["C", 0.6627, 0.6649, 0.5974], ["C", 0.8307, 0.0024, 0.5979], ["C", 0.6648, 0.1677, 0.5971], ["C", 0.8353, 0.5009, 0.5986], ["C", 0.997, 0.8343, 0.5978], ["C", 0.9995, 0.3338, 0.5983], ["Si", 0.166, 0.6663, 0.5552], ["Si", 0.3329, 0.999, 0.5555], ["Si", 0.1667, 0.1658, 0.5552], ["Si", 0.3328, 0.4999, 0.5549], ["Si", 0.5003, 0.8341, 0.5545], ["Si", 0.4993, 0.3326, 0.5553], ["Si", 0.6656, 0.6661, 0.5552], ["Si", 0.8327, 0.0007, 0.5555], ["Si", 0.6663, 0.1666, 0.5552], ["Si", 0.8342, 0.5001, 0.5558], ["Si", 0.9995, 0.8336, 0.5554], ["Si", 0.9997, 0.3337, 0.5557], ["C", 0.1667, 0.5, 0.5413], ["C", 0.3333, 0.8333, 0.5413], ["C", 0.1667, 1.0, 0.5413], ["C", 0.3333, 0.3333, 0.5413], ["C", 0.5, 0.6667, 0.5413], ["C", 0.5, 0.1667, 0.5413], ["C", 0.6667, 0.5, 0.5413], ["C", 0.8333, 0.8333, 0.5413], ["C", 0.6667, 1.0, 0.5413], ["C", 0.8333, 0.3333, 0.5413], ["C", 0.0, 0.6667, 0.5413], ["C", 0.0, 0.1667, 0.5413], ["Si", 0.1667, 0.5, 0.499], ["Si", 0.3333, 0.8333, 0.499], ["Si", 0.1667, 1.0, 0.499], ["Si", 0.3333, 0.3333, 0.499], ["Si", 0.5, 0.6667, 0.499], ["Si", 0.5, 0.1667, 0.499], ["Si", 0.6667, 0.5, 0.499], ["Si", 0.8333, 0.8333, 0.499], ["Si", 0.6667, 1.0, 0.499], ["Si", 0.8333, 0.3333, 0.499], ["Si", 0.0, 0.6667, 0.499], ["Si", 0.0, 0.1667, 0.499], ["C", 0.1667, 0.6667, 0.485], ["C", 0.3333, 0.0, 0.485], ["C", 0.1667, 0.1667, 0.485], ["C", 0.3333, 0.5, 0.485], ["C", 0.5, 0.8333, 0.485], ["C", 0.5, 0.3333, 0.485], ["C", 0.6667, 0.6667, 0.485], ["C", 0.8333, 0.0, 0.485], ["C", 0.6667, 0.1667, 0.485], ["C", 0.8333, 0.5, 0.485], ["C", 0.0, 0.8333, 0.485], ["C", 0.0, 0.3333, 0.485], ["Si", 0.1667, 0.6667, 0.4428], ["Si", 0.3333, 0.0, 0.4428], ["Si", 0.1667, 0.1667, 0.4428], ["Si", 0.3333, 0.5, 0.4428], ["Si", 0.5, 0.8333, 0.4428], ["Si", 0.5, 0.3333, 0.4428], ["Si", 0.6667, 0.6667, 0.4428], ["Si", 0.8333, 0.0, 0.4428], ["Si", 0.6667, 0.1667, 0.4428], ["Si", 0.8333, 0.5, 0.4428], ["Si", 0.0, 0.8333, 0.4428], ["Si", 0.0, 0.3333, 0.4428], ["C", 1.0, 0.5, 0.4289], ["C", 0.1667, 0.8333, 0.4289], ["C", 0.0, 0.0, 0.4289], ["C", 0.1667, 0.3333, 0.4289], ["C", 0.3333, 0.6667, 0.4289], ["C", 0.3333, 0.1667, 0.4289], ["C", 0.5, 0.5, 0.4289], ["C", 0.6667, 0.8333, 0.4289], ["C", 0.5, 1.0, 0.4289], ["C", 0.6667, 0.3333, 0.4289], ["C", 0.8333, 0.6667, 0.4289], ["C", 0.8333, 0.1667, 0.4289], ["Si", 1.0, 0.5, 0.3867], ["Si", 0.1667, 0.8333, 0.3867], ["Si", 0.0, 0.0, 0.3867], ["Si", 0.1667, 0.3333, 0.3867], ["Si", 0.3333, 0.6667, 0.3867], ["Si", 0.3333, 0.1667, 0.3867], ["Si", 0.5, 0.5, 0.3867], ["Si", 0.6667, 0.8333, 0.3867], ["Si", 0.5, 1.0, 0.3867], ["Si", 0.6667, 0.3333, 0.3867], ["Si", 0.8333, 0.6667, 0.3867], ["Si", 0.8333, 0.1667, 0.3867], ["C", 0.1667, 0.6667, 0.3726], ["C", 0.3333, 0.0, 0.3726], ["C", 0.1667, 0.1667, 0.3726], ["C", 0.3333, 0.5, 0.3726], ["C", 0.5, 0.8333, 0.3726], ["C", 0.5, 0.3333, 0.3726], ["C", 0.6667, 0.6667, 0.3726], ["C", 0.8333, 0.0, 0.3726], ["C", 0.6667, 0.1667, 0.3726], ["C", 0.8333, 0.5, 0.3726], ["C", 0.0, 0.8333, 0.3726], ["C", 0.0, 0.3333, 0.3726], ["H", 0.1667, 0.6667, 0.3487], ["H", 0.3333, 0.0, 0.3487], ["H", 0.1667, 0.1667, 0.3487], ["H", 0.3333, 0.5, 0.3487], ["H", 0.5, 0.8333, 0.3487], ["H", 0.5, 0.3333, 0.3487], ["H", 0.6667, 0.6667, 0.3487], ["H", 0.8333, 0.0, 0.3487], ["H", 0.6667, 0.1667, 0.3487], ["H", 0.8333, 0.5, 0.3487], ["H", 0.0, 0.8333, 0.3487], ["H", 0.0, 0.3333, 0.3487], ["Si", 0.0009, 0.4984, 0.0006], ["Si", 0.1691, 0.833, 0.0005], ["Si", 0.0036, 0.0, 0.0014], ["Si", 0.1691, 0.3349, 0.9996], ["Si", 0.3331, 0.6702, 0.9998], ["Si", 0.3403, 0.1672, 0.9991], ["Si", 0.497, 0.4994, 0.9988], ["Si", 0.667, 0.8337, 0.0012], ["Si", 0.5011, 0.9992, 0.0023], ["Si", 0.6666, 0.334, 0.0004], ["Si", 0.8383, 0.6708, 0.9992], ["Si", 0.8372, 0.1614, 0.9995], ["C", 0.1657, 0.6653, 0.0144], ["C", 0.335, 0.9998, 0.0147], ["C", 0.1713, 0.1683, 0.0131], ["C", 0.3331, 0.5023, 0.0135], ["C", 0.501, 0.8331, 0.015], ["C", 0.5018, 0.3352, 0.014], ["C", 0.6675, 0.6656, 0.0126], ["C", 0.8359, 0.9979, 0.0149], ["C", 0.6706, 0.1675, 0.0131], ["C", 0.8338, 0.5008, 0.0137], ["C", 0.0028, 0.8342, 0.0148], ["C", 0.0007, 0.3312, 0.0135], ["Si", 0.1664, 0.6663, 0.0562], ["Si", 0.3332, 0.9999, 0.0564], ["Si", 0.1679, 0.1671, 0.0558], ["Si", 0.333, 0.5005, 0.0557], ["Si", 0.4997, 0.8328, 0.0566], ["Si", 0.5002, 0.3338, 0.0559], ["Si", 0.6667, 0.666, 0.0555], ["Si", 0.8338, 0.9996, 0.0565], ["Si", 0.6677, 0.167, 0.0559], ["Si", 0.8331, 0.5004, 0.056], ["Si", 0.0003, 0.8331, 0.0565], ["Si", 0.0001, 0.3327, 0.0559], ["C", 0.1667, 0.5, 0.0701], ["C", 0.3333, 0.8333, 0.0701], ["C", 0.1667, 1.0, 0.0701], ["C", 0.3333, 0.3333, 0.0701], ["C", 0.5, 0.6667, 0.0701], ["C", 0.5, 0.1667, 0.0701], ["C", 0.6667, 0.5, 0.0701], ["C", 0.8333, 0.8333, 0.0701], ["C", 0.6667, 1.0, 0.0701], ["C", 0.8333, 0.3333, 0.0701], ["C", 0.0, 0.6667, 0.0701], ["C", 0.0, 0.1667, 0.0701], ["Si", 0.1667, 0.5, 0.1123], ["Si", 0.3333, 0.8333, 0.1123], ["Si", 0.1667, 1.0, 0.1123], ["Si", 0.3333, 0.3333, 0.1123], ["Si", 0.5, 0.6667, 0.1123], ["Si", 0.5, 0.1667, 0.1123], ["Si", 0.6667, 0.5, 0.1123], ["Si", 0.8333, 0.8333, 0.1123], ["Si", 0.6667, 1.0, 0.1123], ["Si", 0.8333, 0.3333, 0.1123], ["Si", 0.0, 0.6667, 0.1123], ["Si", 0.0, 0.1667, 0.1123], ["C", 0.1667, 0.6667, 0.1264], ["C", 0.3333, 0.0, 0.1264], ["C", 0.1667, 0.1667, 0.1264], ["C", 0.3333, 0.5, 0.1264], ["C", 0.5, 0.8333, 0.1264], ["C", 0.5, 0.3333, 0.1264], ["C", 0.6667, 0.6667, 0.1264], ["C", 0.8333, 0.0, 0.1264], ["C", 0.6667, 0.1667, 0.1264], ["C", 0.8333, 0.5, 0.1264], ["C", 0.0, 0.8333, 0.1264], ["C", 0.0, 0.3333, 0.1264], ["Si", 0.1667, 0.6667, 0.1685], ["Si", 0.3333, 0.0, 0.1685], ["Si", 0.1667, 0.1667, 0.1685], ["Si", 0.3333, 0.5, 0.1685], ["Si", 0.5, 0.8333, 0.1685], ["Si", 0.5, 0.3333, 0.1685], ["Si", 0.6667, 0.6667, 0.1685], ["Si", 0.8333, 0.0, 0.1685], ["Si", 0.6667, 0.1667, 0.1685], ["Si", 0.8333, 0.5, 0.1685], ["Si", 0.0, 0.8333, 0.1685], ["Si", 0.0, 0.3333, 0.1685], ["C", 1.0, 0.5, 0.1824], ["C", 0.1667, 0.8333, 0.1824], ["C", 0.0, 0.0, 0.1824], ["C", 0.1667, 0.3333, 0.1824], ["C", 0.3333, 0.6667, 0.1824], ["C", 0.3333, 0.1667, 0.1824], ["C", 0.5, 0.5, 0.1824], ["C", 0.6667, 0.8333, 0.1824], ["C", 0.5, 1.0, 0.1824], ["C", 0.6667, 0.3333, 0.1824], ["C", 0.8333, 0.6667, 0.1824], ["C", 0.8333, 0.1667, 0.1824], ["Si", 1.0, 0.5, 0.2247], ["Si", 0.1667, 0.8333, 0.2247], ["Si", 0.0, 0.0, 0.2247], ["Si", 0.1667, 0.3333, 0.2247], ["Si", 0.3333, 0.6667, 0.2247], ["Si", 0.3333, 0.1667, 0.2247], ["Si", 0.5, 0.5, 0.2247], ["Si", 0.6667, 0.8333, 0.2247], ["Si", 0.5, 1.0, 0.2247], ["Si", 0.6667, 0.3333, 0.2247], ["Si", 0.8333, 0.6667, 0.2247], ["Si", 0.8333, 0.1667, 0.2247], ["C", 0.1667, 0.6667, 0.2388], ["C", 0.3333, 0.0, 0.2388], ["C", 0.1667, 0.1667, 0.2388], ["C", 0.3333, 0.5, 0.2388], ["C", 0.5, 0.8333, 0.2388], ["C", 0.5, 0.3333, 0.2388], ["C", 0.6667, 0.6667, 0.2388], ["C", 0.8333, 0.0, 0.2388], ["C", 0.6667, 0.1667, 0.2388], ["C", 0.8333, 0.5, 0.2388], ["C", 0.0, 0.8333, 0.2388], ["C", 0.0, 0.3333, 0.2388], ["H", 0.1667, 0.6667, 0.2626], ["H", 0.3333, 0.0, 0.2626], ["H", 0.1667, 0.1667, 0.2626], ["H", 0.3333, 0.5, 0.2626], ["H", 0.5, 0.8333, 0.2626], ["H", 0.5, 0.3333, 0.2626], ["H", 0.6667, 0.6667, 0.2626], ["H", 0.8333, 0.0, 0.2626], ["H", 0.6667, 0.1667, 0.2626], ["H", 0.8333, 0.5, 0.2626], ["H", 0.0, 0.8333, 0.2626], ["H", 0.0, 0.3333, 0.2626], ["O", 0.1293, 0.5238, 0.7989], ["O", 0.4023, 0.3161, 0.8567], ["Ti", 0.6346, 0.2892, 0.7747], ["Ti", 0.9427, 0.5411, 0.7313], ["O", 0.6173, 0.9876, 0.6984], ["Ti", 0.7885, 0.2684, 0.8949], ["O", 0.1673, 0.3315, 0.9628], ["O", 0.8184, 0.1878, 0.8606], ["O", 0.8231, 0.317, 0.6977], ["O", 0.2646, 0.0809, 0.7719], ["N", 0.9671, 0.665, 0.6976], ["Ti", 0.3145, 0.1209, 0.6899], ["O", 0.4461, 0.6166, 0.8428], ["O", 0.8248, 0.1927, 0.6486], ["O", 0.621, 0.7161, 0.7487], ["O", 0.6719, 0.3423, 0.963], ["N", 0.471, 0.4761, 0.6491], ["O", 0.525, 0.1144, 0.7567], ["O", 0.3684, 0.0064, 0.9166], ["Ti", 0.83, 0.6386, 0.8389], ["O", 0.3073, 0.9832, 0.7182], ["O", 0.011, 0.9891, 0.9641], ["O", 0.8393, 0.9656, 0.9145], ["O", 0.9903, 0.6632, 0.8172], ["O", 0.8481, 0.4598, 0.908], ["Si", 0.3126, 0.4038, 0.669], ["O", 0.9652, 0.2249, 0.8025], ["Ti", 0.54, 0.2734, 0.8488], ["Ti", 0.4563, 0.724, 0.8844], ["Ti", 0.6429, 0.7927, 0.8314], ["O", 0.8459, 0.8835, 0.6968], ["O", 0.6441, 0.8302, 0.8704], ["O", 0.8163, 0.6669, 0.6474], ["Si", 0.1081, 0.6644, 0.7946], ["Ti", 0.2787, 0.62, 0.7195], ["O", 0.247, 0.3509, 0.7925], ["O", 0.8178, 0.9796, 0.8231], ["O", 0.1246, 0.0443, 0.6966], ["Ti", 0.3536, 0.2703, 0.7807], ["Ti", 0.3988, 0.8944, 0.8301], ["O", 0.3662, 0.173, 0.9633], ["O", 0.3352, 0.5173, 0.7436], ["O", 0.0052, 0.0408, 0.8691], ["Ti", 0.0269, 0.1909, 0.9347], ["O", 0.3574, 0.6915, 0.645], ["Ti", 0.8406, 0.4999, 0.9459], ["Si", 0.9224, 0.9037, 0.8913], ["O", 0.5105, 0.2998, 0.8037], ["N", 0.87, 0.6859, 0.9603], ["Ti", 0.3553, 0.3895, 0.9306], ["O", 0.4765, 0.4931, 0.9629], ["Ti", 0.6899, 0.9725, 0.9357], ["Ti", 0.3436, 0.8579, 0.9424], ["Ti", 0.5067, 0.5404, 0.7326], ["O", 0.4932, 0.3815, 0.7529], ["Ti", 0.0067, 0.3577, 0.6818], ["Ti", 0.5581, 0.3903, 0.6756], ["Ti", 0.4945, 0.1806, 0.9314], ["O", 0.2438, 0.7321, 0.692], ["Ti", 0.9599, 0.1581, 0.8475], ["N", 0.0298, 0.5143, 0.6527], ["Si", 0.98, 0.0328, 0.6831], ["O", 0.7267, 0.0083, 0.759], ["O", 0.5621, 0.9025, 0.812], ["O", 0.8492, 0.7548, 0.8717], ["O", 0.5157, 0.999, 0.6479], ["O", 0.3465, 0.7873, 0.8639], ["O", 0.6649, 0.846, 0.965], ["O", 0.9874, 0.49, 0.9639], ["O", 0.2621, 0.8197, 0.798], ["O", 0.4834, 0.7036, 0.7018], ["O", 0.6736, 0.1386, 0.9238], ["Si", 0.0983, 0.6798, 0.6717], ["O", 0.4767, 0.3302, 0.917], ["O", 0.4043, 0.8105, 0.745], ["O", 0.0659, 0.4761, 0.7201], ["O", 0.6504, 0.8314, 0.6471], ["O", 0.0703, 0.6696, 0.7593], ["O", 0.4969, 0.9972, 0.9652], ["O", 0.6016, 0.237, 0.8834], ["O", 0.8467, 0.1358, 0.9635], ["O", 0.2363, 0.4783, 0.6877], ["O", 0.5326, 0.2107, 0.6932], ["O", 0.3303, 0.1469, 0.6483], ["O", 0.1431, 0.8125, 0.6478], ["O", 0.7184, 0.4514, 0.8444], ["Ti", 0.8233, 0.7063, 0.6862], ["Ti", 0.5044, 0.8257, 0.6685], ["N", 0.1347, 0.3483, 0.8459], ["O", 0.1694, 0.3203, 0.6467], ["O", 0.9806, 0.1791, 0.6923], ["O", 0.0275, 0.8781, 0.9138], ["N", 0.1706, 0.8436, 0.9617], ["Ti", 0.3308, 0.4389, 0.8607], ["Si", 0.1219, 0.3729, 0.8086], ["Si", 0.0209, 0.8488, 0.9492], ["O", 0.443, 0.0711, 0.8367], ["O", 0.6576, 0.5497, 0.7019], ["O", 0.9604, 0.2747, 0.9113], ["O", 0.7178, 0.6852, 0.8165], ["N", 0.3698, 0.3244, 0.695], ["N", 0.3688, 0.526, 0.8992], ["Ti", 0.5899, 0.8655, 0.7344], ["O", 0.6589, 0.3313, 0.6475], ["O", 0.7823, 0.4364, 0.7535], ["O", 0.7164, 0.2226, 0.8003], ["Ti", 0.3402, 0.9686, 0.7552], ["Ti", 0.6719, 0.1687, 0.6781], ["Ti", 0.7581, 0.0755, 0.7962], ["O", 0.1866, 0.2256, 0.9153], ["O", 0.33, 0.6986, 0.9641], ["O", 0.9843, 0.0053, 0.6476], ["O", 0.5044, 0.8438, 0.9181]]}, "definitions": "The barrier for holes is the channel's valence edge less the insulator's, and that for electrons is the insulator's conduction edge less the channel's. By our own rule, the glass's valence edge passes over one filled level for every 20 anions, which in oxides usually puts it 0.2 to 0.7 eV under the highest, and with nitrogen can put it further. Its conduction edge passes over up to as many empty levels that are spread over fewer than ten atoms.", "run_times": ["r²SCAN and HSE06 on the channel's crystal (8 atoms): 8 s on 16 vCPUs (Intel Xeon).", "melt, quench and vibrations of the glass with PET-MAD, 6 runs (102 atoms): 1,655 to 2,467 s each on 4 vCPUs (AMD EPYC).", "r²SCAN relaxation of the glass in the DFT code, 6 runs (102 atoms): 143 to 379 s each on 16 vCPUs (AMD EPYC, Intel Xeon).", "levels of the glass in the DFT code, once with HSE06 and twice with dielectric-dependent PBE0, 6 runs (102 atoms): 258 to 703 s each on 16 vCPUs (AMD EPYC, Intel Xeon).", "melt and quench of the insulator on the channel with PET-MAD, 10 runs (281 atoms): 1,160 to 2,213 s each on 16 vCPUs (AMD EPYC).", "r²SCAN relaxation of the stack in the DFT code, 10 runs (377 atoms): 191 to 463 s each on 16 vCPUs (AMD EPYC, Intel Xeon)."]}